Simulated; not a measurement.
{"formula": "WSe2", "space_group": "P6_3/mmc", "property": "point defect", "of": {"defect": "F on Se's site"}, "method": {"name": "HSE06 supercell at one k-point, with the atoms relaxed from where r²SCAN+rVV10 left them after a search in PBEsol, and corrected for its size, with r²SCAN+rVV10's changes of energy in a larger supercell of 114 atoms", "program": "VASP 6.6.1, with our DFT code for the band gap and the permittivities, and pydefect 0.10.1 for the correction", "known_error": "Twenty donors' levels were 0.13 eV from measured ones on average, but the eight deeper than 0.1 eV were 0.3 off and the worst 1.2; those tests had no larger supercell and no relaxation in the hybrid."}, "notes": ["Charges from +1 to −1 were calculated, in a supercell of 54 atoms whose images lie 9.9 Å apart. There, at one mean-value k-point, away from Γ, VASP relaxed eight defect structures with PBEsol, and then, with r²SCAN+rVV10, the best at each charge that the defect held. A relaxation stops, often at its first step in the second functional, once it is predicted to gain under 4 meV more in the first or 8 meV in the second, and that gain is counted. One that runs out of steps may have up to 50 meV left. The size correction (after Kumagai and Oba) uses a static permittivity of 6.4 to 14.6 by axis.", "Only the nearest neighbours are listed, so longer bonds may be left out.", "The remaining notes are on the crystal's structure and ground state.", "The gap in r²SCAN+rVV10 is typically 20 to 30% too narrow, by our tests."], "caution": "Some of these results are doubtful; see the notes after them.", "structure": {"cell": {"a": 3.3, "c": 13.149}, "sites": [["W", "2c", "1/3", "2/3", 0.25], ["Se", "4f", "1/3", "2/3", 0.6233]], "relaxed_in": "r²SCAN+rVV10", "starting_structure": "a measured one from the Crystallography Open Database"}, "values": {"host_band_gap_eV": 1.52, "stable_charges": [1, 0, -1], "transition_levels": [{"charges": "+1/0", "above_valence_band_eV": 0.74, "below_conduction_band_eV": 0.78}, {"charges": "0/-1", "above_valence_band_eV": 1.44, "below_conduction_band_eV": 0.08}], "capture_of_a_carrier": {"charge_before": 1, "captures": "electron", "zero_phonon_line_eV": 0.78, "relaxation_energy_eV": 0.52, "mean_phonon_energy_meV": 19, "huang_rhys_factor": 27.2, "classical_barrier_to_nonradiative_capture_eV": 0.03, "emission_peak_if_radiative_eV": null, "emission_width_at_300_K_eV": null}}, "ground_state": {"method": "r²SCAN+rVV10", "program": "our DFT code", "energy_above_hull_meV_per_atom": 0, "magnetic_order": "none"}, "notes_on_the_results": {"notes": ["VASP then relaxed the perfect cell and four of the defect's structures in HSE06, on the same lattice but without dispersion forces. The perfect cell's atoms moved by up to 0.02 Å, which gained 0.13 eV, and the defect's structures were given the same moves beforehand. The valence-band top is the perfect cell's highest level, moved by r²SCAN's step from its k-point to the true top. The gap of 1.52 eV is HSE06's by our DFT code on r²SCAN's structure, plus the 0.02 eV by which relaxing widened it at the cell's k-point. These values leave out spin–orbit coupling, which narrows the ground state's gap by 0.08 eV.", "With r²SCAN+rVV10, VASP also relaxed the states that are stable or nearly so in a larger supercell, of 114 atoms whose images lie 14.4 Å apart, and corrected them likewise. That changed their energies by −0.09 eV at +1, +0.02 eV at 0 and −0.11 eV at −1. HSE06 wasn't run in that cell, and its energies at those charges are given the same changes. A still larger cell might move a level by up to as much again, either way.", "As the Fermi level rises through the gap, the defect's charge goes from +1 to 0, then −1. (+1/0) lies 0.74 eV above the valence-band top and 0.78 eV below the conduction-band bottom. (0/−1) lies 1.44 eV above the valence-band top and 0.08 eV below the conduction-band bottom.", "Counting from the valence-band top, the study from r²SCAN+rVV10's energies, in HSE06's gap of 1.50 eV on r²SCAN's structure, has (+1/0) at 0.82 eV; (0/−1) at 1.33 eV.", "At a charge of +1, it has 3 W at 2.22 Å, where Se had 3 W at 2.52 Å, and lies 0.5 Å off the site. At a charge of 0, with one unpaired electron and 79% of the atoms' spin on one W, it has 2 W at 2.15 Å, where Se had 3 W at 2.52 Å, and lies 0.5 Å off the site. At a charge of −1, it has 2 W at 2.16 Å, where Se had 3 W at 2.52 Å, and lies 0.6 Å off the site.", "The defect's own relaxation in HSE06 gained 0.00 eV at +1, 0.01 eV at 0 and 0.04 eV at −1.", "At a charge of +1 the defect can capture an electron from the conduction-band bottom, which frees 0.78 eV. The atoms then move, by 3.7 amu^½ Å in mass-weighted distance, and give 0.52 eV to phonons, so the emission peaks at 0.26 eV. By the forces that set off that motion, the phonons' mean energy is 19 meV, and so the Huang–Rhys factor is 27. That makes the band 0.24 eV wide at half its height in the cold, and 0.40 eV at 300 K. The two states' parabolas cross 0.03 eV up, which is the classical barrier to capture without light. Any error in HSE06's gap passes into these energies. Stiff modes rule the phonons' mean energy, so the Huang–Rhys factor is a lower bound. By these energies so much of what the capture frees goes to phonons that it would hardly give light, so its peak and width are only for information. In our one test, HSE06 put the emission of C in GaN 0.6 eV too low.", "The level (0/−1) lies so near the conduction-band bottom that the charge −1 may not be stable."]}, "run_times": {"this_property": ["Our DFT code, r²SCAN single point, 2 runs (6 atoms): 4 s (363 k-points) and 6 s (98 k-points) on 4 vCPUs.", "Our DFT code, r²SCAN single point with band energies, 3 runs (6 atoms): from 4 s (98 k-points, bands at 27 k-points) to 15 s (243 k-points, bands at 4 k-points) on 4 vCPUs, summing to 28 s.", "Our DFT code, HSE06 single point with band energies (6 atoms, 128 k-points, bands at 3 k-points): 21 s on 16 vCPUs (AMD EPYC).", "Our DFT code, r²SCAN DFPT Γ-point phonons, permittivity and Born charges with their ground state (6 atoms, 128 k-points, 128-point k-mesh for the density and further k-points of its own for the field's response): 44 s on 4 vCPUs (AMD EPYC 9R45).", "pydefect, finite-size charge corrections, 16 runs: 2 to 4 s each on 4 vCPUs, summing to 38 s.", "Its runs, timed or not, include those on the perfect crystal, and the semilocal search for the defect's structures."]}}